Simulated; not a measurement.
{"formula": "ZnGeP2", "space_group": "I-42d", "property": "the elastic constants, and the bulk, shear and Young's moduli", "method": {"name": "small strains, starting from the crystal as relaxed in r²SCAN+D3", "program": "our DFT code", "run_in": "r²SCAN+D3", "as_run": ["Our DFT code strained the relaxed crystal, in r²SCAN+D3."], "in_general": "The cell is strained slightly along each independent direction, its atoms are relaxed, and the elastic constants are read from the stresses, in the ground state's own method and magnetic order. The moduli are Hill's means for a dense polycrystal at 0 K. They say how a perfect crystal gives at first, and nothing of when it yields or breaks. Our DFT code, VASP or ABINIT gives the forces and stresses, and our own scripts fit the constants to them. Outside our DFT code they also relax the atoms, and they correct VASP's stress for its cutoff."}, "notes": ["Our DFT code strained the relaxed crystal, in r²SCAN+D3."], "values": {"bulk_modulus_in_GPa": 88, "shear_modulus_in_GPa": 56, "Young's_modulus_in_GPa": 139}, "structure": {"cell": {"a": 5.419, "c": 10.676}, "sites": [["Zn", "4a", 0, 0, 0], ["Ge", "4b", 0, 0, 0.5], ["P", "8d", 0.2538, 0.25, 0.125]], "relaxed_in": "r²SCAN+D3", "starting_structure": "a measured one from the Crystallography Open Database"}, "notes_on_the_results": {"notes": ["Elastic constants in GPa (atoms relaxed under strains of about 1%, x along a and y in the plane of a and b): C₁₁ = 139, C₁₂ = 60.6, C₁₃ = 62.6, C₃₃ = 139, C₄₄ = 72.8, C₆₆ = 71.7.", "A polycrystal, by Hill's mean: bulk modulus 87.7 GPa, shear modulus 56.3 GPa, Young's modulus 139 GPa, Poisson's ratio 0.24."]}, "run_times": {"this_calculation": ["Our DFT code, r²SCAN+D3 relaxation in a fixed cell for the elastic constants, 2 runs (8 atoms, 147 k-points, 5 steps): 22 s each on 16 vCPUs (Intel Xeon).", "Our DFT code, r²SCAN+D3 relaxation in a fixed cell for the elastic constants, 2 runs (8 atoms, 147 k-points, 5 steps): 29 to 31 s each on 4 vCPUs (AMD EPYC).", "Together these used 16 vCPU-minutes."]}}